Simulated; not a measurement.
{"formula": "Ba2Co5P4", "space_group": "C2/m", "property": "magnetic moments under pressure", "method": {"name": "r²SCAN, from cells of slightly less and more volume with the shape and atoms relaxed, at 0 K", "program": "dft", "known_error": "In our tests of r²SCAN on three strongly magnetic metals, the net moment's fall with pressure was within 12% of the measured one in two of them, but three times too small in YFe₂, and in 29 crystals whose d ln m/d ln V was 1 or more, another meta-GGA found no magnetic order in half, and typically differed by a factor of two in the rest."}, "notes": ["The remaining notes are on the crystal's structure and ground state.", "r²SCAN puts the magnetic metals Cr, Fe and Co too low in energy beside many of their compounds, so one that has been made can seem unstable, most of all where that element is among its competing phases.", "r²SCAN can give a metal moments that are too large, or that the real one lacks, and can choose the wrong order."], "values": {"log_moment_slope_with_log_volume": 6.66, "hydrostatic_bulk_modulus_GPa": 89.1}, "structure": {"cell": {"a": 11.724, "b": 3.733, "c": 9.613, "beta": 119.59}, "sites": [["Ba", "4i", 0.3229, 0, 0.3597], ["Co", "2a", 0, 0, 0], ["Co", "4i", 0.1652, 0, 0.9241], ["Co", "4i", 0.4703, 0, 0.8097], ["P", "4i", 0.0276, 0, 0.3027], ["P", "4i", 0.3604, 0, 0.9483]], "relaxed_in": "r²SCAN", "starting_structure": "a calculated one, made by putting other elements into a structure from the Materials Project or the Crystallography Open Database and relaxing it with the learned potential PET-OMat"}, "ground_state": {"method": "r²SCAN", "program": "dft", "energy_above_hull_meV_per_atom": 60, "magnetic_order": "antiferromagnetic"}, "notes_on_the_results": {"notes": ["With 2% less and more volume (steps of 0.02 in ln V), and the shape and atoms relaxed, in the same magnetic order, the pressure changes by +1.87 and −1.69 GPa, which is a bulk modulus of 89.1 GPa. Each 1% of volume changes a by 0.30%, b by 0.38% and c by 0.20%, and the angles too.", "The integral of the spin density's size, which is 0.25 μB per atom, changes by −14.58% when squeezed and by +12.06% when stretched, so d ln m/d ln V is 6.66."]}, "run_times": {"this_property": ["r²SCAN relaxation in a fixed cell, 9 runs (22 atoms, 270 k-points, spin-polarised): from 73 s (2 steps) to 9.2 min (4 steps) on 16 vCPUs, summing to 33 min."]}}